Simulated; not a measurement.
{"formula": "Sc4Pd2CuGa", "space_group": "R-3m", "property": "relaxed structure and formation energy", "method": {"name": "r²SCAN", "program": "dft", "known_error": "On alloys and other crystals with few anions or none in our tests, it missed measured formation enthalpies by 0.05 eV per atom and volumes by 1.5% on average. Its competing phases and elements may have used any of our builds. Put on one zero, their energies agreed within 0.13 meV per atom in nine of ten, but about one magnetic run in fifty ended in another state."}, "notes": ["A learned potential took the relaxation's first steps, and DFT finished it. No distortion of lower symmetry was looked for, except any that an order of spins or orbitals brings, so the crystal may be unstable against one.", "The hull is built from a list of measured and predicted phases of these elements, in the same method. Most of those were relaxed by a learned potential and then loosely by DFT, which in a few left the potential's cell as it was.", "In our tests the cohesive energies of 22 transition metals missed by 0.4 eV per atom on average, and a compound carries its elements' errors in proportion.", "The states at the Fermi level are averaged over about 0.1 eV.", "A label such as Sc1 counts that element's sites, in the structure's order.", "The formation energy is relative to hcp Sc (ferromagnetic in r²SCAN, unlike the real metal; the moments lower that metal by about 40 meV per Sc atom), fcc Pd (ferromagnetic in r²SCAN, unlike the real metal; the moments lower that metal by about 10 meV per Pd atom), fcc Cu and α-Ga.", "Our list of phases has no other structure of this formula, so none was compared."], "values": {"formation_energy_eV_per_atom": -0.688, "energy_above_hull_meV_per_atom": 15, "cohesive_energy_eV_per_atom": 4.57, "band_gap_eV": 0.0, "states_at_fermi_level_per_eV_per_atom": 0.57, "unenhanced_sommerfeld_coefficient_mJ_per_K2_per_mol_of_atoms": 1.33, "density_g_per_cm3": 6.09, "volume_Å3_per_atom": 17.92, "magnetic_order": "none", "dimensions_of_bonding": 3, "is_polar": false, "nearest_neighbours_Å": {"Sc–Cu": 2.79, "Sc–Pd": 2.81, "Sc–Ga": 2.88}, "neighbours": {"Sc1": "1 Cu at 2.79 Å, 4 Pd (3 at 2.81 and 1 at 2.87 Å), 3 Ga at 2.88 Å and 6 Sc (3 at 3.29 and 3 at 3.38 Å)", "Sc2": "3 Cu at 2.84 Å, 4 Pd (1 at 2.87 and 3 at 2.89 Å), 1 Ga at 2.91 Å and 6 Sc (3 at 3.24 and 3 at 3.29 Å)", "Pd": "8 Sc (3 at 2.81, 2 at 2.87 and 3 at 2.89 Å), 3 Ga at 3.26 Å and 3 Cu at 3.33 Å", "Cu": "8 Sc (2 at 2.79 and 6 at 2.84 Å) and 6 Pd at 3.33 Å", "Ga": "8 Sc (6 at 2.88 and 2 at 2.91 Å) and 6 Pd at 3.26 Å"}, "lowest_mixture_of_other_formulas": [{"formula": "Sc4Pd3Cu", "space_group": "P4/mmm", "share_of_atoms": 0.667, "formation_energy_eV_per_atom": -0.749, "structure_is_from": "Alexandria"}, {"formula": "Sc3Ga2", "space_group": "I4/mcm", "share_of_atoms": 0.208, "formation_energy_eV_per_atom": -0.643, "structure_is_from": "the Materials Project"}, {"formula": "ScCuGa", "space_group": "Imm2", "share_of_atoms": 0.125, "formation_energy_eV_per_atom": -0.561, "structure_is_from": "Alexandria"}], "energy_above_that_mixture_meV_per_atom": 15}, "structure": {"cell": {"a": 4.659, "c": 22.881}, "sites": [["Sc", "6c", 0, 0, 0.122], ["Sc", "6c", 0, 0, 0.3726], ["Pd", "6c", 0, 0, 0.2473], ["Cu", "3a", 0, 0, 0], ["Ga", "3b", 0, 0, 0.5]], "relaxed_in": "r²SCAN", "before_relaxation": {"source": "a calculated one from the Alexandria database", "space_group": "R-3m", "cell": {"a": 4.693, "c": 23}, "sites": [["Sc", "6c", 0, 0, 0.1222], ["Sc", "6c", 0, 0, 0.3726], ["Pd", "6c", 0, 0, 0.2473], ["Cu", "3a", 0, 0, 0], ["Ga", "3b", 0, 0, 0.5]]}}, "notes_on_the_results": {"notes": ["No lower state came from starting with parallel spins."]}, "run_times": {"relaxation_and_ground_state": ["The learned potential PET-MAD, first guess at the structure, which DFT may not use (8 atoms): 9 s on 4 vCPUs (AMD EPYC).", "r²SCAN single point, 5 runs (8 atoms): from 9 s (64 k-points, spin-polarised) to 17 s (784 k-points) on 4 vCPUs (AMD EPYC), summing to 62 s.", "r²SCAN relaxation (8 atoms, 256 k-points, 5 steps): 18 s on 4 vCPUs (AMD EPYC).", "r²SCAN single point with band energies (8 atoms, 338 k-points, bands at 154 k-points): 22 s on 4 vCPUs (AMD EPYC).", "Together these used 7.4 vCPU-minutes."]}}